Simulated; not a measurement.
{"formula": "BiCu3O4", "space_group": "Pm-3n", "property": "relaxed structure and formation energy", "method": {"name": "r²SCAN", "program": "dft", "known_error": "On oxides and halides in our tests, it missed measured formation enthalpies by 0.07 eV per atom and volumes by 1% on average. Its competing phases and elements may have used any of our builds. Put on one zero, their energies agreed within 0.13 meV per atom in nine of ten, but about one magnetic run in fifty ended in another state."}, "notes": ["A learned potential took the relaxation's first steps, and DFT finished it. No distortion of lower symmetry was looked for, except any that an order of spins or orbitals brings, so the crystal may be unstable against one.", "The values with spin–orbit coupling rest on a further run, with no atom moved and the spins started along c. All the others leave it out. In our tests on four compounds of Pb, formation energies lay 0.12 eV per atom below measured enthalpies on average without the coupling, and 0.03 below with it.", "The hull is built from a list of measured and predicted phases of these elements, in the same method. Most of those were relaxed by a learned potential and then loosely by DFT, which in a few left the potential's cell as it was.", "In our tests the cohesive energies of 22 transition metals missed by 0.4 eV per atom on average, and a compound carries its elements' errors in proportion.", "Without spin–orbit coupling, which lowers free atoms of Tl, Pb, Bi and Po, the cohesive energy is too high.", "The states at the Fermi level are averaged over about 0.1 eV.", "The formation energy is relative to rhombohedral Bi, fcc Cu and O₂ molecules.", "Our list of phases has no other structure of this formula, so none was compared.", "r²SCAN binds monovalent Cu in oxides too weakly against divalent Cu and the metal, by about 0.1 eV for each Cu atom in our test against measurement. So it makes Cu₂O unstable against CuO and Cu, though the real one is stable.", "Without a U, r²SCAN can turn an insulating oxide or halide with moments into a metal.", "r²SCAN can give a metal moments that are too large, or that the real one lacks, and can choose the wrong order."], "caution": "Some of these results are doubtful; see the notes after them.", "values": {"formation_energy_eV_per_atom": -0.769, "energy_above_hull_meV_per_atom": 125, "cohesive_energy_eV_per_atom": 3.93, "band_gap_eV": 0.0, "states_at_fermi_level_per_eV_per_atom": 0.33, "unenhanced_sommerfeld_coefficient_mJ_per_K2_per_mol_of_atoms": 0.78, "density_g_per_cm3": 8.32, "volume_Å3_per_atom": 11.56, "magnetic_order": "antiferromagnetic", "kind_of_order_is_decided_in_this_method": true, "net_moment_μB_per_formula_unit": 0.0, "formation_energy_with_spin_orbit_eV_per_atom": -0.707, "band_gap_with_spin_orbit_eV": 0.0, "states_at_fermi_level_with_spin_orbit_per_eV_per_atom": 0.34, "dimensions_of_bonding": 3, "is_polar": false, "nearest_neighbours_Å": {"Cu–O": 2.01, "Bi–O": 2.47}, "neighbours": {"Bi": "8 O at 2.47 Å [BiO₈ cube]", "Cu": "4 O at 2.01 Å and 2 Cu at 2.85 Å [CuO₄ square]", "O": "3 Cu at 2.01 Å and 2 Bi at 2.47 Å"}, "shortest_distances_of_other_pairs_Å": {"Bi–Cu": 3.19}, "lowest_mixture_of_other_formulas": [{"formula": "CuO", "space_group": "C2/c", "share_of_atoms": 0.5, "formation_energy_eV_per_atom": -0.771, "structure_is_from": "the Materials Project"}, {"formula": "Bi2CuO4", "space_group": "P4/ncc", "share_of_atoms": 0.438, "formation_energy_eV_per_atom": -1.162, "structure_is_from": "the Materials Project"}, {"formula": "Cu", "share_of_atoms": 0.062}], "energy_above_that_mixture_meV_per_atom": 125}, "structure": {"cell": {"a": 5.698}, "sites": [["Bi", "2a", 0, 0, 0], ["Cu", "6c", 0.25, 0, 0.5], ["O", "8e", 0.25, 0.25, 0.25]], "relaxed_in": "r²SCAN", "before_relaxation": {"source": "a calculated one from the Alexandria database", "space_group": "Pm-3n", "cell": {"a": 5.744}, "sites": [["Bi", "2a", 0, 0, 0], ["Cu", "6c", 0.25, 0, 0.5], ["O", "8e", 0.25, 0.25, 0.25]]}}, "notes_on_the_results": {"notes": ["Through its 8 O, Bi shares edges with 12 Cu, and corners with 8 Bi. Through its 4 O, Cu shares edges with 4 Bi, and corners with 8 Cu (Cu–O–Cu 120°).", "In its magnetic order, a distortion shifts atoms by up to 0.01 Å, which is averaged out in the structure that is given."]}, "run_times": {"relaxation_and_ground_state": ["The learned potential PET-MAD, first guess at the structure, which DFT may not use (16 atoms): 15 s on 4 vCPUs (AMD EPYC).", "r²SCAN single point, 9 runs (16 atoms): from 8 s (128 k-points, light settings) to 28 s (128 k-points, spin-polarised, light settings) on 4 vCPUs (AMD EPYC), summing to 2.7 min.", "r²SCAN single point, 7 runs (32 atoms, spin-polarised): from 11 s (4×4×4 k-mesh, light settings) to 47 s (250 k-points) on 16 vCPUs (AMD EPYC), summing to 2.2 min.", "r²SCAN relaxation, 2 runs (spin-polarised, 5 steps): 14 s (16 atoms, 256 k-points) and 51 s (32 atoms, 175 k-points) on 16 vCPUs (AMD EPYC).", "r²SCAN single point with band energies (32 atoms, 250 k-points, bands at 69 k-points, spin-polarised): 90 s on 16 vCPUs (AMD EPYC).", "r²SCAN single point with density of states (32 atoms, 54 k-points, 432-point k-mesh for the density of states, spin-polarised): 51 s on 16 vCPUs (AMD EPYC).", "r²SCAN+SOC single point with density of states (32 atoms, 54 k-points, 432-point k-mesh for the density of states): 2.4 min on 16 vCPUs (AMD EPYC).", "Together these used 2.4 vCPU-hours."]}}